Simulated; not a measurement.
{"formula": "Cu2Ge(PO4)2(OH)2·4H2O", "space_group": "P2_1/c", "property": "band gap", "method": {"name": "HSE06, without phonons or spin–orbit coupling", "program": "dft", "known_error": "In our tests on nine magnetic oxides of copper, HSE06's gap was always wider than the measured one, by 1.4 eV on average."}, "notes": ["Excitations within a partly filled d shell can absorb light far below this gap.", "Coordinates of k are in the reciprocal axes of the conventional cell.", "The remaining notes are on the crystal's structure and ground state.", "r²SCAN can choose the wrong magnetic order, or give one to a crystal that really has none."], "caution": "The crystal's structure or ground state is in some doubt; see the notes after the results.", "structure": {"cell": {"a": 5.088, "b": 8.466, "c": 13.275, "beta": 111.08}, "sites": [["Cu", "4e", 0.0296, 0.0531, 0.2663], ["Ge", "2a", 0, 0, 0], ["H", "4e", 0.0075, 0.1308, 0.4413], ["H", "4e", 0.2661, 0.7355, 0.8861], ["H", "4e", 0.2971, 0.5828, 0.1294], ["H", "4e", 0.353, 0.0418, 0.1689], ["H", "4e", 0.4563, 0.7002, 0.8211], ["P", "4e", 0.3989, 0.173, 0.901], ["O", "4e", 0.0978, 0.5513, 0.1106], ["O", "4e", 0.1506, 0.0665, 0.1427], ["O", "4e", 0.1979, 0.1681, 0.9652], ["O", "4e", 0.2633, 0.6939, 0.8173], ["O", "4e", 0.2965, 0.6485, 0.5173], ["O", "4e", 0.3314, 0.0441, 0.8151], ["O", "4e", 0.3813, 0.1604, 0.354]], "relaxed_in": "r²SCAN", "starting_structure": "a calculated one from the Materials Project"}, "values": {"band_gap_eV": 4.65, "gap_type": "indirect", "valence_top_at": "Γ", "conduction_bottom_at": "zone-boundary point k = (0.5, 0.5, 0)", "least_direct_gap_eV": 4.74, "least_direct_gap_at": "Γ", "sizes_of_the_largest_moments_within_atomic_spheres_μB": {"Cu": 0.79}}, "ground_state": {"method": "r²SCAN", "program": "dft", "energy_above_hull_meV_per_atom": 0, "band_gap_eV": 1.79, "magnetic_order": "antiferromagnetic", "kind_of_order_is_decided_in_this_method": false}, "notes_on_the_results": {"notes": ["The remaining notes are on the crystal's structure and ground state.", "The magnetic order is undecided, since the lowest states are too close to rank with confidence.", "The gap depends on the order: in r²SCAN and on the same k-points, another state, with a net moment of 1.0 μB per formula unit, has a gap that is 0.23 eV narrower."]}, "run_times": {"this_property": ["HSE06 single point with band energies (58 atoms, 16 k-points, bands at 4 k-points, spin-polarised): 79 s on 32 vCPUs (AMD EPYC)."]}}